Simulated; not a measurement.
{"formula": "BaAgSb", "space_group": "P6_3/mmc", "property": "refractive index and optical absorption", "method": {"name": "r²SCAN+rVV10 by independent particles, moved to HSE06's gap, without excitons, local fields, phonons or spin–orbit coupling", "program": "dft", "known_error": "In our tests on 54 crystals with direct gaps over 1.2 eV, it missed the refractive index measured below the gap by 3% on average, while Abbe numbers were about a quarter too high, and absorption near the edge was often only half the measured."}, "notes": ["If p, d or f levels of Sb form a band edge, spin–orbit coupling mixes them, which can shrink the spread between polarisations.", "The onsets share the error of HSE06's gap. In our tests on 80 compounds of Cu or Ag, HSE06 missed the measured gap by 0.35 eV on average, and was usually too narrow.", "The remaining notes are on the crystal's structure and ground state.", "With spin–orbit coupling a gap in r²SCAN+rVV10 is usually too narrow, so it needn't be nearer the real one than the gap without."], "caution": "Some of these results are doubtful; see the notes after them.", "structure": {"cell": {"a": 4.842, "c": 9.206}, "sites": [["Ba", "2a", 0, 0, 0], ["Ag", "2c", "1/3", "2/3", 0.25], ["Sb", "2d", "1/3", "2/3", 0.75]], "relaxed_in": "r²SCAN+rVV10", "starting_structure": "a calculated one from the Materials Project"}, "values": {"refractive_index_at_long_wavelengths": 3.43, "electronic_permittivity": 11.7, "refractive_index_at_589_nm": 5.31, "refractive_index_at_589_nm_by_polarisation": {"across c": 5.86, "along c": 4.07}, "birefringence_at_long_wavelengths": 0.621, "birefringence_at_589_nm": 1.794, "abbe_number": null, "onset_of_direct_absorption_at_1_per_μm_eV": 1.14, "onset_above_band_gap_eV": 0.64, "onset_of_direct_absorption_at_10_per_μm_eV": 1.93, "direct_absorption_at_589_nm_per_μm": 25, "efficiency_of_an_ideal_solar_cell_0.5_μm_thick_by_direct_absorption_percent": 9.0}, "ground_state": {"method": "r²SCAN+rVV10", "program": "dft", "energy_above_hull_meV_per_atom": 0, "magnetic_order": "none"}, "notes_on_the_results": {"notes": ["Every transition is moved up by 0.31 eV, which makes the least direct gap 1.09 eV, as in HSE06. The band gap in HSE06 is 0.50 eV, and without phonons nothing is absorbed between the two.", "The transition across r²SCAN+rVV10's least direct gap, at Γ, is allowed: its Kane energy 2|p|²/m is 5.8 eV, as a mean over polarisations (8.7 across c and 0.00 along c). That is summed over the 2 transitions within about 0.03 eV of the lowest.", "Some polarisation reaches 1 per μm at 1.12 eV, and at 1.90 eV all of them do, a spread of 0.78 eV. By axis, it is first reached at 1.12 eV across c and 1.90 eV along c.", "Up to 8 eV, the mean ε₂, smoothed, has peaks of 23 at 2.5 eV and 9.5 at 4.4 eV.", "Light of 589 nm lies above the direct gap, so the index there is the real part of a complex one, which we haven't tested and which can change fast with the wavelength. The mean index doesn't rise from 656 nm to 486, where it is 4.48 and 4.16, so it has no Abbe number.", "Sunlight (AM1.5G) offers 66.6 mA/cm² above the band gap of 0.50 eV, of which a film 500 nm thick on a mirror, with no reflection at its front, absorbs 41.8. With only the radiative loss of a perfect absorber with that gap, a film's efficiency would be 9.0%. That counts only direct absorption. With so indirect a gap a real film also absorbs with a phonon's help, as silicon does, and could be far more efficient.", "Spin–orbit coupling, which is left out, narrows the least direct gap by 0.18 eV, and may move the onsets by as much. A solar cell's efficiency could be far from this one.", "The remaining notes are on the crystal's structure and ground state.", "In r²SCAN+rVV10, a gap as narrow as this crystal's is often half the real one, or less."]}, "run_times": {"this_property": ["HSE06 single point (6 atoms, 108 k-points): 14 s on 16 vCPUs (AMD EPYC).", "r²SCAN+rVV10 single point with independent-particle optics, 2 runs (6 atoms, 256 k-points): 9 s (1 k-point for the optics, 21 empty bands) and 96 s (44 empty bands) on 4 vCPUs (AMD EPYC).", "Together these used 11 vCPU-minutes."]}}